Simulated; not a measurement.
{"formula": "Sc2CrCo3", "space_group": "P6_3/mmc", "property": "optical response and colour of a metal", "method": {"name": "r²SCAN", "program": "dft", "known_error": "In our tests on 21 metals, its reflectance near 633 nm missed the measured one by 4 percentage points in the median, but by 19 to 28 in copper, TiN and AuAl₂, and in an earlier test by 38 in VN."}, "notes": ["The spectrum is that of independent particles, without local fields or spin–orbit coupling. The free electrons' damping isn't calculated, but taken as 0.1 eV. The transitions between bands are smeared by 0.1 eV, and their lifetimes, which would smooth peaks and dips, are left out.", "A reflectance is a flat surface's at normal incidence, and the colour is that of its mirror reflection in daylight. They and ε are means over polarisations. The film is free-standing and has that mean ε, and the sunlight is AM1.5G. The sphere is far smaller than the wavelength, and a value for a range is a mean over photon energy.", "These are the figures of the magnetic order that is given, and can change much with that order. The plasma energy and colour can be far off if the moments are false. Its magnetic order, with its orbitals, has less symmetry than the structure, and so adds to any difference between polarisations. Domains, or warmth, would average that part out.", "The lowest plasmon is taken as the first energy at which ε₁ rises through zero with an ε₂ under 2, or under 5 if that zero is sharp. The strongest peak of energy loss can lie far higher. Over 8 eV ε₁ often grazes zero, so the plasmon can be many eV wide, and another zero could have counted. Its energy hasn't been tested against measurement.", "The remaining notes are on the crystal's structure and ground state.", "r²SCAN puts the magnetic metals Cr, Fe and Co too low in energy beside many of their compounds, so one that has been made can seem unstable, most of all where that element is among its competing phases.", "A non-collinear magnetic order, of which none was calculated, may be lower.", "r²SCAN can give a metal moments that are too large, or that the real one lacks, and can choose the wrong order."], "caution": "The crystal's structure or ground state is in some doubt; see the notes after the results.", "values": {"unscreened_plasma_energy_of_free_electrons_eV": 2.68, "least_unscreened_plasma_energy_over_polarisations_eV": 2.03, "polarisation_of_plasmon_and_onset": "across c", "lowest_plasmon_eV": 9.33, "interband_onset_eV": null, "reflectance_percent": {"450 nm": 55, "550 nm": 57, "633 nm": 59, "650 nm": 59}, "permittivity_at_633_nm": {"ε1": -2.5, "ε2": 25}, "interband_ε2": {"0.5 eV": 76, "0.75 eV": 48, "1 eV": 44, "1.25 eV": 37, "1.5 eV": 30, "2 eV": 25, "3 eV": 15, "5 eV": 7.8}, "plasmonic_quality_−ε1/ε2_at_633_nm": 0.1, "colour_CIELAB": {"L*": 81, "a*": 0, "b*": 3, "C*": 3}, "sunlight_absorbed_by_an_opaque_piece_percent": 40, "daylight_through_a_10_nm_film_percent": 20, "width_of_hyperbolic_range_eV": 0.0, "absorption_of_a_small_sphere_in_water_um2_per_um3": {"400 to 700 nm": 14, "700 to 1350 nm": 4.2}, "mean_interband_ε2_from_800_to_2500_nm": 45}, "structure": {"cell": {"a": 4.899, "c": 8.361}, "sites": [["Sc", "4f", "1/3", "2/3", 0.0707], ["Cr", "2a", 0, 0, 0], ["Co", "6h", 0.8295, 0.659, 0.25]], "relaxed_in": "r²SCAN", "starting_structure": "a calculated one from the Alexandria database"}, "ground_state": {"method": "r²SCAN", "program": "dft", "energy_above_hull_meV_per_atom": 114, "magnetic_order": "ferrimagnetic"}, "notes_on_the_results": {"notes": ["The free electrons' plasma energy is 2.68 eV (3.0 across c and 2.0 along c). The plasmon is given for light polarised across c, where the crystal conducts best. With the transitions between bands, the lowest plasmon lies at 9.33 eV, where that polarisation's ε₁ rises through zero and ε₂, with the free electrons' part, is 1.7.", "For light polarised across c, the ε₂ of the transitions between bands is already over 1 at 0.3 eV, the lowest energy that is looked at, so no onset is given. A clear window, in which it stays under 1 just above the plasmon, is looked for only where the plasmon lies under 5 eV.", "The absorption of a small sphere of it in water has no strong, clear peak between 0.5 and 5 eV, but rises to 69 μm² per μm³ by 5 eV. The sphere's plasmon needs ε₁ near −3.5 and a small ε₂.", "From 0.3 eV, the lowest energy that is looked at, to 1.61 eV, ε₁ is negative for one polarisation and positive for another. But to count as hyperbolic it has to be larger in size than ε₂ in both, and no such range is 0.05 eV wide. Within that stretch it comes nearest at 0.66 eV, where ε is −9.1 + 65i across c and 6.1 + 44i along c.", "The remaining notes are on the crystal's structure and ground state.", "In its magnetic order, a distortion shifts atoms by up to 0.01 Å, which is averaged out in the structure that is given."]}, "run_times": {"this_property": ["r²SCAN single point with independent-particle optics (12 atoms, 600 k-points, 205 bands, k·p interpolation between the k-points, spin-polarised): 2.1 min on 16 vCPUs (AMD EPYC)."]}}